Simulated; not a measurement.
{"formula": "Pb4GdSb3O13", "space_group": "R3m", "property": "electric field gradients and quadrupole couplings", "method": {"name": "r²SCAN", "program": "dft", "known_error": "In our tests on 74 crystals, none a known magnet or with a U, 83 quadrupole couplings lay typically 10% from the measured ones, but small ones can be far off, and in four salts with nearly degenerate d orbitals Fe's Mössbauer splittings were mostly 1.6 to 3 times too large."}, "notes": ["The gradients are for atoms at rest. Vzz is the tensor's principal value of largest size. A coupling is the size of eQVzz/h, for the isotope's tabulated quadrupole moment Q (Stone, IAEA, INDC(NDS)-0833, 2021). A site's number counts its element's sites in the structure's order.", "Spin–orbit coupling is left out, which can move the gradients at and beside Pb, Gd and Sb. In our tests it moved some heavy elements' by next to nothing, and Bi's in Bi₂Se₃ by over half.", "The gradient at Gd is less sure than the known error says: in our tests on three metals, Gd's was 0.4 to 1.6 times the measured one.", "We haven't compared a gradient at Pb1 and Pb2 with measurement, so the known error doesn't cover it.", "The gradients are those of the magnetic state, whose order, uneven filling of the orbitals or slight distortion can give a site a gradient or an asymmetry that the structure's symmetry forbids. Where it makes a site's atoms differ, the largest is given. An NQR line leaves out the hyperfine field of that order, which would split it.", "The remaining notes are on the crystal's structure and ground state.", "The gap in r²SCAN is typically 20 to 30% too narrow, by our tests.", "With spin–orbit coupling a gap in r²SCAN is usually too narrow, so it needn't be nearer the real one than the gap without.", "r²SCAN can choose the wrong magnetic order, or give one to a crystal that really has none."], "caution": "Some of these results are doubtful; see the notes after them.", "values": {"sites": {"Pb1": {"Vzz_1e21_V_per_m2": -25.4, "asymmetry": 0.0}, "Pb2": {"Vzz_1e21_V_per_m2": 15.8, "asymmetry": 0.99}, "Gd": {"Vzz_1e21_V_per_m2": 12.1, "asymmetry": 0.0, "isotope": "155Gd", "quadrupole_coupling_size_MHz": 371, "highest_NQR_line_MHz": 185}, "Sb": {"Vzz_1e21_V_per_m2": -12.4, "asymmetry": 0.04, "Vzz_axis": "towards a neighbouring O", "isotope": "121Sb", "quadrupole_coupling_size_MHz": 162, "highest_NQR_line_MHz": 48.6}, "O1": {"Vzz_1e21_V_per_m2": 0.69, "asymmetry": 0.0, "isotope": "17O", "quadrupole_coupling_size_MHz": 0.424, "highest_NQR_line_MHz": 0.127}, "O2": {"Vzz_1e21_V_per_m2": 10.1, "asymmetry": 0.59, "isotope": "17O", "quadrupole_coupling_size_MHz": 6.27, "highest_NQR_line_MHz": 1.78}, "O3": {"Vzz_1e21_V_per_m2": 8.39, "asymmetry": 0.1, "isotope": "17O", "quadrupole_coupling_size_MHz": 5.19, "highest_NQR_line_MHz": 1.55}, "O4": {"Vzz_1e21_V_per_m2": 8.48, "asymmetry": 0.2, "isotope": "17O", "quadrupole_coupling_size_MHz": 5.25, "highest_NQR_line_MHz": 1.56}, "O5": {"Vzz_1e21_V_per_m2": 10.2, "asymmetry": 0.66, "isotope": "17O", "quadrupole_coupling_size_MHz": 6.31, "highest_NQR_line_MHz": 1.77}}}, "structure": {"cell": {"a": 7.573, "c": 18.729}, "sites": [["Pb", "3a", 0, 0, 0], ["Pb", "9b", 0.1648, 0.8352, 0.83], ["Gd", "3a", 0, 0, 0.4983], ["Sb", "9b", 0.1672, 0.8328, 0.3317], ["O", "3a", 0, 0, 0.8781], ["O", "9b", 0.1309, 0.8691, 0.6789], ["O", "9b", 0.1512, 0.8488, 0.436], ["O", "9b", 0.1869, 0.8131, 0.2289], ["O", "9b", 0.2023, 0.7977, 0.9856]], "relaxed_in": "r²SCAN", "starting_structure": "a guess, made by putting other elements into another crystal's structure, and relaxing or resizing it with learned potentials"}, "ground_state": {"method": "r²SCAN", "program": "dft", "energy_above_hull_meV_per_atom": 0, "magnetic_order": "ferromagnetic", "kind_of_order_is_decided_in_this_method": false}, "notes_on_the_results": {"notes": ["Among the atoms of Sb, Vzz lies along 3 different directions.", "By Löwdin's projections, Sb's p orbital along the axis of Vzz holds 0.60 electrons, and the two across it 0.58 each on average. These counts move charge from anions to cations, so they compare only between sites with like neighbours, and to about 0.03 electron. In our tests an imbalance of under 0.2 electron followed the gradient poorly.", "Where the asymmetry is near 1, Vzz's sign and axis say little.", "The remaining notes are on the crystal's structure and ground state.", "The magnetic order is undecided, since the lowest states are too close to rank with confidence. The spins lie 7.6 Å or more apart and hardly couple, so they would be paramagnetic at all but the lowest temperatures."]}, "run_times": {"this_property": ["r²SCAN single point with electric field gradients (21 atoms, 128 k-points, spin-polarised): 50 s on 16 vCPUs (Intel Xeon).", "r²SCAN single point (21 atoms, 128 k-points, spin-polarised): 33 s on 16 vCPUs (AMD EPYC).", "Together these used 22 vCPU-minutes."]}}